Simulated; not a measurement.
{"formula": "MgFeRhO4", "space_group": "P4_122", "property": "orbital make-up of the electronic states", "method": {"name": "r²SCAN+U (U = 2.5 eV on Fe), with Löwdin's projections of the states", "program": "our DFT code", "known_error": "In our tests on eleven compounds of Cr to Ni, VASP's U, which acts on other orbitals than our DFT code's, gave the d states 1 to 9 points more of the valence edge, in one made the lowest empty state another band's, and moved the d states' centre up by up to 0.4 eV and the anion's p down by up to 0.6 in the five where those were compared, while another choice of orbitals often changes a share by 10 to 60% of itself."}, "notes": ["Our DFT code projects the states on free atoms' orbitals, made orthogonal by Löwdin's method, and our own script averages over energy, so counts and shares are approximate.", "A shell's centre is the mean energy of the middle 80% of its filled states, over all its element's atoms, and its marks are the means around their 10% and 90% points. Its count includes its share of the bonds, so a formally empty shell has one too.", "What a shell has below the lowest energy that is counted, as in the 2s bands of N, O and F, is left out, so its count can be short.", "Energies are from the valence-band top, and states are counted down to −12 eV. A shell may have gaps between its marks, so its centre is a mean and needn't be a level. Weight in a distant band can pull a mark far out, and the centre too.", "The U lowers the filled states of the shell that it acts on and raises the empty ones, so these figures depend on its size.", "The shares of the highest filled and the lowest empty state are means over any states that are degenerate with them. Those within 0.3 eV can differ, since a flatter band nearby can outweigh that state.", "The rest of the states lies in shells that aren't named, such as most elements' outer s, or in no orbital, as between the atoms. Most metals' empty p shells aren't projected on, so their neighbours' counts and shares take in part of that weight.", "The remaining notes are on the crystal's structure and ground state.", "In our tests on oxides, the gap in r²SCAN with a U missed measured ones by 0.5 eV on average, and was about as often too wide as too narrow.", "r²SCAN+U can choose the wrong magnetic order, or give one to a crystal that really has none."], "structure": {"cell": {"a": 5.952, "c": 8.44}, "sites": [["Mg", "4a", 0, 0.2451, 0], ["Fe", "4c", 0.2516, 0.2516, 0.375], ["Rh", "4b", 0.5, 0.2453, 0], ["O", "8d", 0.0089, 0.2531, 0.7544], ["O", "8d", 0.2523, 0.4859, 0.9916]], "relaxed_in": "r²SCAN+U (U = 2.5 eV on Fe)", "starting_structure": "a calculated one from the Open Quantum Materials Database"}, "values": {"filled_shells": {"Fe 3d": {"electrons_per_atom": 5.7, "centre_eV": -6.42, "lower_mark_eV": -7.8, "upper_mark_eV": -2.6}, "Rh 4d": {"electrons_per_atom": 7.3, "centre_eV": -2.42, "lower_mark_eV": -6.3, "upper_mark_eV": -0.4}, "O 2p": {"electrons_per_atom": 5.1, "centre_eV": -4.2, "lower_mark_eV": -6.7, "upper_mark_eV": -1.9}}, "shares_within_0.3_eV_of_the_valence_band_top_percent": {"Rh 4d": 64, "O 2p": 29, "Fe 3d": 4, "the rest": 2}, "shares_within_0.3_eV_of_the_conduction_band_bottom_percent": {"Fe 3d": 65, "Rh 4d": 19, "O 2p": 12, "the rest": 5}, "shares_of_the_highest_filled_state_percent": {"Rh 4d": 61, "O 2p": 32, "Fe 3d": 6, "the rest": 1}, "shares_of_the_lowest_empty_state_percent": {"Fe 3d": 53, "Rh 4d": 27, "O 2p": 12, "the rest": 9}}, "ground_state": {"method": "r²SCAN+U", "program": "our DFT code", "energy_above_hull_meV_per_atom": 0, "magnetic_order": "antiferromagnetic"}, "run_times": {"this_property": ["Our DFT code, r²SCAN+U single point with density of states (28 atoms, 75 k-points, 700-point k-mesh for the density of states, spin-polarised): 2.9 min on 16 vCPUs (AMD EPYC)."]}}